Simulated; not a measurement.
{"reaction": "Se(OMe)2 → Se(OMe) + OMe", "what": "Loss of OMe from dimethoxoselenium as a radical, in the gas", "ligands": {"OMe": "methoxo"}, "about": "Each species is calculated as one uncharged molecule in vacuum, in its lowest form found, whatever its form in a real solid, liquid or vapour. Molecules are chosen to fill series, and some have never been made.", "series": ["Loss of OMe from M(OMe)2 as a radical, in the gas", "Loss of X from SeX2 as a radical, in the gas", "Loss of OMe from Se(OMe)Z as a radical, in the gas"], "method": {"program": "The DFT code, in Gaussian basis sets, with all electrons and scalar relativity (X2C).", "structures": "Shapes, conformers and spins were searched with the learned potential OrbMol-v2. The lowest few of each spin were then relaxed in PBE0-D3(BJ), which also gave the harmonic vibrations. That used x2c-TZVPPall on C and H, and the energies' basis on other atoms.", "energies": "Single points on those structures, each with a search for lower electronic states, in x2c-TZVPPall (quadruple zeta from K on) with added diffuse functions, and with no counterpoise correction. Open shells are unrestricted, and so is a singlet where that lowers it. Each species has the spin that is lowest in ωB97M-V, which is the main method. ωB97M(2) is a double hybrid.", "CCSD(T)": "On restricted Hartree–Fock orbitals, in x2c-TZVPPall, plus MP2's change on going to x2c-QZVPPall with added diffuse functions. Hf to Hg instead have cc-pwCVTZ-PP and cc-pwCVQZ-PP, with core potentials. The valence is correlated, with any shells just under it, and the rest is frozen. It isn't extrapolated to a complete basis.", "thermal_terms": "An ideal gas at 1 bar, of rigid rotors with PBE0-D3(BJ)'s unscaled harmonic vibrations. The entropy of modes under about 100 cm⁻¹ is damped by Grimme's formula. Only one conformer counts, so entropies and free energies of floppy molecules are rough. All the methods share these terms, and the spin–orbit shift.", "charges_and_bond_orders": "Intrinsic charges and spin populations come from the DFT code's own form of intrinsic atomic orbitals, and bond orders are Wiberg–Mayer indices in similar orbitals.", "spin_orbit_coupling": "Only degenerate radicals' first-order lowering is counted, from their PBE0 orbitals, or for a free atom from the DFT code's built-in PBE atom."}, "check_against_measurements": "This reaction counts as unchecked, as the check had too few cases like it. On 36 measured main-group bond enthalpies (nearly all to H, halogens or alkyls, and none of them to Ga or In), ωB97M-V is off by a mean of 10 kJ/mol (3.1%), and passes the marks that were set beforehand.", "check_of_the_search": "Of 139 random reactions that were searched again, with 2.5 times the effort and other random starts, 0 of 263 species and 2 of 32 saddles came out over 4 kJ/mol lower. The largest fall in a barrier was 41 kJ/mol (13%). The reaction enthalpies moved by a mean of 0.1 kJ/mol (0.04%). That leaves out 1 whose repeat hadn't ended.", "products_less_reactants": {"enthalpy_at_298_K_kJ_per_mol": {"ωB97M-V": 233.7, "PBE0-D3(BJ)": 225.5, "r²SCAN-D4": 221.5, "ωB97M(2)": 246.0, "CCSD(T)": 243.7}, "agreement": "The 5 values agree on its sign. They span 24 kJ/mol, or 10% of ωB97M-V's.", "its_parts_kJ_per_mol": {"ωB97M-V electronic energy": 248.2, "spin–orbit shift": -0.8, "PBE0-D3(BJ) zero-point energy": -16.6, "heating to 298 K": 2.8}, "PBE0-D3(BJ)_entropy_at_298_K_J_per_mol_K": 171, "ωB97M-V_Gibbs_energy_at_1_bar_kJ_per_mol": {"298 K": 183, "500 K": 147, "700 K": 113}, "D3(BJ)_dispersion's_part_of_PBE0's_value_kJ_per_mol": 7.1}, "the_broken_bond_in_PBE0-D3(BJ)": {"ligand": "OMe", "distances_Å": {"Se–O": 1.778}, "bond_order": 0.88, "relaxed_force_constant_N_per_m": 354, "ligand's_intrinsic_charge_e": -0.33, "ligand's_Bader_charge_e": -0.49, "electronic_energy_to_part_the_unrelaxed_fragments_kJ_per_mol": 247, "their_relaxation_afterwards_kJ_per_mol": {"the rest": 0, "the ligand": -7}}, "ceilings_on_the_rate": {"method": "A rough ceiling, as no path was searched: the equilibrium constant, times the rate at which the two products would rejoin if every collision of hard spheres 5 Å across did so, and at most kT/h. A barrier to rejoining, a change of spin or the need to line up makes the real rate lower, perhaps by powers of ten. It's the forward rate alone, in the high-pressure limit, so a small molecule at a reactor's pressure can be far slower, and a surface far faster. The rates aren't checked against measurements, and an error of 10 kJ/mol changes one 8-fold at 300 °C. The methods share their entropies, whose error can be tenfold too, and isn't in the spread.", "200 °C": {"log10_of_the_rate_per_s": {"ωB97M-V": -6.9, "PBE0-D3(BJ)": -6.0, "r²SCAN-D4": -5.5, "ωB97M(2)": -8.3, "CCSD(T)": -8.0}, "spread_across_methods_in_powers_of_ten": 2.7, "in_ωB97M-V": {"set_by": "the products' parting", "ΔH_kJ_per_mol": 233, "log10_of_the_prefactor_of_exp(−ΔH/RT)_per_s": 18.8}}, "300 °C": {"log10_of_the_rate_per_s": {"ωB97M-V": -2.4, "PBE0-D3(BJ)": -1.7, "r²SCAN-D4": -1.3, "ωB97M(2)": -3.5, "CCSD(T)": -3.3}, "spread_across_methods_in_powers_of_ten": 2.2, "in_ωB97M-V": {"set_by": "the products' parting", "ΔH_kJ_per_mol": 232, "log10_of_the_prefactor_of_exp(−ΔH/RT)_per_s": 18.7}}, "400 °C": {"log10_of_the_rate_per_s": {"ωB97M-V": 0.7, "PBE0-D3(BJ)": 1.4, "r²SCAN-D4": 1.7, "ωB97M(2)": -0.2, "CCSD(T)": -0.1}, "spread_across_methods_in_powers_of_ten": 1.9, "in_ωB97M-V": {"set_by": "the products' parting", "ΔH_kJ_per_mol": 231, "log10_of_the_prefactor_of_exp(−ΔH/RT)_per_s": 18.6}}}, "species": [{"species": "Se(OMe)2", "name": "dimethoxoselenium", "formula": "C2H6O2Se", "spin": "singlet", "starts_relaxed": {"by the learned potential": 32, "by DFT, until clearly higher": 1}, "in_PBE0-D3(BJ)": {"bonds_to_the_centre": [{"ligand": "OMe", "count": 2, "distances_Å": {"Se–O": 1.778}, "bond_order": 0.88, "relaxed_force_constant_N_per_m": 354, "ligand's_intrinsic_charge_e": -0.33}], "angles_degrees": {"O–Se–O": [101]}, "centre's_charge_e": {"intrinsic": 0.67, "Bader": 0.97}, "dipole_moment_D": 0.6, "highest_filled_level_eV": -6.4, "orbital_gap_eV": 5.57, "zero_point_energy_kJ_per_mol": 221.0, "entropy_at_298_K_J_per_mol_K": 355, "strongest_harmonic_infrared_bands_[cm⁻¹,km/mol]": [[618, 93], [1051, 189], [1068, 57], [3032, 101], [3110, 45]], "atoms_Å": "Se 0.000 0.000 0.000; C 0.569 2.392 -1.139; O 1.126 1.137 -0.775; H 0.135 2.899 -0.273; H 1.390 2.990 -1.537; H -0.197 2.275 -1.909; C -0.282 -1.496 -2.243; O -0.938 -0.555 -1.405; H -1.005 -1.782 -3.009; H 0.593 -1.052 -2.723; H 0.025 -2.382 -1.682"}}, {"species": "Se(OMe)", "name": "methoxoselenium", "formula": "CH3OSe", "spin": "doublet", "⟨S²⟩_in_ωB97M-V": 0.753, "starts_relaxed": {"by the learned potential": 24, "by DFT, until clearly higher": 3}, "in_PBE0-D3(BJ)": {"bonds_to_the_centre": [{"ligand": "OMe", "count": 1, "distances_Å": {"Se–O": 1.763}, "bond_order": 1.11, "relaxed_force_constant_N_per_m": 414, "ligand's_intrinsic_charge_e": -0.24}], "centre's_charge_e": {"intrinsic": 0.24, "Bader": 0.42}, "centre's_intrinsic_spin_population": 0.83, "dipole_moment_D": 1.58, "highest_filled_level_eV": -6.45, "orbital_gap_eV": 2.85, "zero_point_energy_kJ_per_mol": 108.9, "entropy_at_298_K_J_per_mol_K": 293, "strongest_harmonic_infrared_bands_[cm⁻¹,km/mol]": [[671, 35], [1063, 102], [3041, 41], [3122, 19], [3140, 12]], "atoms_Å": "Se 0.000 0.000 0.000; C 2.274 -1.488 -0.039; O 1.234 -0.939 -0.839; H 2.932 -2.026 -0.722; H 2.833 -0.699 0.467; H 1.870 -2.178 0.704"}}, {"species": "OMe", "name": "methoxyl radical", "formula": "CH3O", "smiles": "C[O]", "spin": "doublet", "⟨S²⟩_in_ωB97M-V": 0.754}], "run_times": ["search over shapes, conformers and spins, with the learned potential OrbMol-v2, 3 runs (5 to 11 atoms): 16 to 66 s each on 4 vCPUs (AMD EPYC).", "PBE0-D3(BJ) relaxations and vibrations, in the DFT code, 3 runs (5 to 11 atoms): 26 to 186 s each on 4 vCPUs (AMD EPYC).", "single points in four functionals, with PBE0's charges and bond orders, in the DFT code, 3 runs (5 to 11 atoms): 17 to 84 s each on 4 vCPUs (AMD EPYC).", "CCSD(T) in a triple-zeta basis, and MP2 in a quadruple-zeta one, in the DFT code (11 atoms): 34 s on 16 vCPUs (AMD EPYC).", "CCSD(T) in a triple-zeta basis, and MP2 in a quadruple-zeta one, in the DFT code (6 atoms): 73 s on 8 vCPUs (AMD EPYC).", "CCSD(T) in a triple-zeta basis, and MP2 in a quadruple-zeta one, in the DFT code (5 atoms): 16 s on 4 vCPUs (AMD EPYC).", "PBE0-D3(BJ) single points of the two unrelaxed fragments, in the DFT code (6 atoms): 12 s on 4 vCPUs (AMD EPYC)."]}